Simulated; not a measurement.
{"formula": "RuPt2Sn4", "space_group": "R-3m", "property": "electric field gradients and quadrupole couplings", "method": {"name": "r²SCAN", "program": "dft", "known_error": "These runs use's own PAW data, which differ from the ground state's."}, "notes": ["The gradients are for atoms at rest. Vzz is the tensor's principal value of largest size. A coupling is the size of eQVzz/h, for the isotope's tabulated quadrupole moment Q (Stone, IAEA, INDC(NDS)-0833, 2021). A site's number counts its element's sites in the structure's order.", "Spin–orbit coupling is left out, which can move the gradients at and beside Pt and Sn. In our tests it moved some heavy elements' by next to nothing, and Bi's in Bi₂Se₃ by over half.", "We haven't compared a gradient at Pt with measurement, so the known error doesn't cover it."], "caution": "Some of these results are doubtful; see the notes after them.", "structure": {"cell": {"a": 4.217, "c": 28.521}, "sites": [["Ru", "3a", 0, 0, 0], ["Pt", "6c", 0, 0, 0.0965], ["Sn", "6c", 0, 0, 0.1996], ["Sn", "6c", 0, 0, 0.3763]], "relaxed_in": "r²SCAN", "starting_structure": "a calculated one from the Alexandria database"}, "values": {"sites": {"Ru": {"Vzz_1e21_V_per_m2": -8.61, "asymmetry": 0.0, "isotope": "101Ru", "quadrupole_coupling_size_MHz": 95.8, "highest_NQR_line_MHz": 28.7}, "Pt": {"Vzz_1e21_V_per_m2": -17.2, "asymmetry": 0.0, "Vzz_axis": "along c (along its bonds to Ru and Sn)"}, "Sn1": {"Vzz_1e21_V_per_m2": 6.72, "asymmetry": 0.0}, "Sn2": {"Vzz_1e21_V_per_m2": 13.5, "asymmetry": 0.0}}}, "ground_state": {"method": "r²SCAN", "program": "dft", "energy_above_hull_meV_per_atom": 86, "magnetic_order": "none"}, "notes_on_the_results": {"notes": ["By Löwdin's projections in the DFT code, Pt's d orbitals hold 9.03 electrons, and dxy + dx²−y² − (dxz + dyz)/2 − dz² is +0.05, with z along the axis of Vzz. These counts move charge from anions to cations, so they compare only between sites with like neighbours, and to about 0.03 electron. A positive imbalance makes Vzz more positive, but uneven p orbitals, which aren't counted, often outweigh it.", "The gradient at Pt is what is left of large parts that cancel.", "At Ru, Sn1 and Sn2, a coarser mesh of k-points may change the gradient by up to a quarter, or by 0.04 × 10²¹ V/m² where it is small."]}, "run_times": {"this_property": ["r²SCAN single point with electric field gradients (7 atoms, 3,267 k-points): 1.8 min on 4 vCPUs (Intel Xeon).", "r²SCAN single point with electric field gradients on a coarser k-mesh as a check (7 atoms, 1,350 k-points): 88 s on 4 vCPUs (Intel Xeon).", "r²SCAN single point (7 atoms, 722 k-points): 33 s on 4 vCPUs (Intel Xeon).", "Together these used 15 vCPU-minutes."]}}